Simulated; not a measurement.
{"material": "amorphous SiO₂/largely crystalline HfO₂ with an oxide layer of 50% V and 50% Y", "family": "dipole layers between amorphous silica and largely crystalline hafnia", "design": {"dopant": "V", "codopant": "Y", "share": 50}, "added_cations_1e14_per_cm2": {"V": 3.63, "Y": 3.63}, "method": "Learned potentials made this structure. NEP89 quenched the two films, and PET-MAD relaxed them, and then, with every mass set to 25 u, melted the middle of the stack at 5000 K, held it at 3200 K for 4.5 ps, cooled it to 1400 K in 9 ps and then to 100 K, and relaxed it. r²SCAN at 500 eV (PAW, Γ point, dipole correction) then relaxed it for up to 12 steps, towards 0.12 eV/Å. Atoms tagged 0 stayed where the potentials put them, and those tagged 2 moved as one body. The undoped stacks' and crystalline oxides' values were calculated beforehand in the DFT code, with the same PAW files. A threshold shift is the vacuum step of a blank, which is the same stack with a layer of HfO₂, less this stack's.", "check_against_measurements": "This method missed its check: for six elements, differences between mean shifts were 0.32 V off, where 0.25 was allowed and predicting no change gives 0.44. That supports a large change's direction, and not its size. The other quantities are unchecked. No measured shift was compared for V. Measured with Y alone, in other stacks: −0.14 V for 0.1 nm of its oxide, and −0.22 V for 0.7 nm (Zheng et al., IEEE Transactions on Electron Devices, 2022).", "limits": "There is no silicon channel, gate metal or fixed charge, and the layer was put at the interface by hand. The potentials have no explicit long-range electrostatics. PET-MAD's energies favour large dipoles more than r²SCAN's do, so it probably exaggerates differences between layers. The slab's free faces can set its gap. The melt's height is fixed by an assumed volume for each oxide, which the added thickness mostly repeats.", "note": "This is one small glass. Its step scatters from glass to glass by 0.6 to 1.2 V, depending on the layer, so only the mean of many is a prediction. A state's shares are as the DFT code divides it among the atoms, and another division would give other shares.", "zero_of_the_shifts": "The blank only adds HfO₂ to HfO₂, which should shift nothing, yet its vacuum step lies 0.26 ± 0.05 V from that of the stack with no layer, for an unknown cause. So the zero of these shifts is unsure by about that much, and those from the blank were mostly more negative than the measured ones. This layer's mean shift is negative from the blank and positive from the stack with no layer, so the calculation doesn't show which way it moves a threshold.", "threshold_shift_of_all_cells_V": {"mean": -0.261, "standard_error": 0.068, "cells": 127, "mean_from_the_stack_with_no_layer": 0.007}, "r2SCAN": {"vacuum_step_hafnia_less_silica_eV": -0.657, "slab_gap_eV": 1.762, "highest_filled_state_shares": {"O": 0.95, "Si": 0.0, "Hf": 0.05, "Y": 0.0, "V": 0.0}, "lowest_empty_state_shares": {"O": 0.26, "Si": 0.0, "Hf": 0.01, "Y": 0.01, "V": 0.72}, "threshold_shift_V": -0.961, "largest_force_left_eV_per_angstrom": 0.085, "dopants": {"V": {"effective_coordination_number": 3.89, "oxygen_bond_angstrom": 1.722, "share_of_its_oxygens_on_Si": 0.25, "share_of_its_oxygens_on_Hf": 0.38}, "Y": {"effective_coordination_number": 5.88, "oxygen_bond_angstrom": 2.287, "share_of_its_oxygens_on_Si": 0.29, "share_of_its_oxygens_on_Hf": 0.57}}, "Si_O_Si_bridges": 43, "oxygens_on_one_Si": 10, "O_O_bonds": 0}, "structure_from_the_learned_potentials": {"cell_angstrom": [10.5, 10.5, 30.0], "elements": "O O O O Si O Si O O O O O Si O O Si Si Si O Si Si O O O Si O Si O O Si O O O Si O O O O O Si Si O O Si O O O O O Si Si O O O O O O Si Si O Si O O O Si Si O O Si O O Si O O Hf Hf O O O O O O O O O Hf Hf O Hf O Hf Hf Hf Hf O O Hf O Hf O O O O O O O O Hf Hf O Hf Hf Hf O O O Hf O O O O O O Hf O Hf O O O O O O Hf Hf O O O Hf O O O O Hf Hf Y O O V O V O Y O O O O O O Y V O O Y O O O O V", "tags": "101100001101111010111001000011101101111100010001011101000000111001010010112112121122211212111222212212111212222211222221211211111212212111122212111111111111111111111111", "positions_angstrom": [[4.306, 9.007, 9.234], [8.443, 6.073, 7.975], [4.825, 2.834, 13.976], [4.76, 9.33, 11.774], [9.724, 2.888, 8.456], [2.887, 0.908, 8.161], [4.263, 3.494, 7.129], [10.034, 6.24, 5.965], [0.979, 9.128, 10.144], [0.268, 0.489, 11.81], [4.219, 4.968, 6.462], [9.516, 6.515, 10.495], [3.359, 1.834, 9.414], [5.741, 6.822, 9.828], [10.27, 8.312, 12.301], [7.697, 0.242, 5.986], [1.102, 3.186, 13.978], [8.454, 5.959, 6.342], [7.511, 1.89, 14.257], [10.189, 6.681, 11.988], [6.208, 5.608, 10.815], [3.634, 6.554, 8.324], [2.22, 6.694, 6.159], [2.19, 4.44, 14.192], [1.938, 1.7, 7.074], [7.77, 4.581, 5.752], [6.352, 8.117, 6.246], [4.83, 7.526, 6.101], [9.171, 6.06, 13.114], [5.076, 9.989, 10.297], [7.497, 4.876, 10.094], [3.028, 2.708, 6.373], [8.916, 8.874, 9.195], [8.872, 5.485, 9.429], [8.655, 2.882, 7.269], [9.857, 2.075, 9.967], [3.483, 7.322, 13.363], [4.934, 4.741, 11.225], [2.076, 2.067, 10.395], [0.583, 1.918, 11.074], [7.491, 9.409, 8.629], [9.236, 10.458, 5.542], [0.541, 7.594, 8.06], [0.752, 9.452, 11.717], [6.641, 9.567, 5.514], [3.904, 3.24, 8.721], [10.012, 4.357, 9.091], [6.644, 9.926, 9.923], [6.643, 8.289, 7.828], [4.281, 7.411, 9.511], [6.368, 3.088, 14.353], [2.227, 9.363, 12.365], [7.672, 0.173, 7.62], [9.975, 0.746, 15.459], [0.144, 10.117, 7.827], [0.609, 8.67, 5.659], [5.844, 3.1, 6.958], [0.024, 8.908, 8.908], [0.727, 7.261, 6.46], [7.322, 1.73, 5.434], [7.597, 5.904, 13.409], [1.114, 5.991, 12.055], [3.365, 7.282, 10.885], [1.306, 0.767, 5.902], [0.179, 10.134, 6.197], [3.487, 8.381, 12.153], [0.671, 2.4, 7.875], [6.773, 6.401, 12.127], [3.73, 6.478, 6.726], [7.495, 7.1, 5.7], [4.511, 1.004, 10.196], [7.357, 3.101, 6.34], [7.536, 5.326, 20.726], [5.016, 3.566, 18.865], [7.395, 7.123, 24.138], [1.136, 3.595, 20.415], [10.228, 3.793, 18.986], [8.542, 1.873, 24.566], [2.503, 3.5, 18.93], [8.869, 3.624, 22.753], [4.974, 1.899, 20.879], [10.231, 8.965, 20.723], [3.292, 5.369, 24.563], [0.895, 3.62, 22.56], [0.856, 8.872, 24.518], [1.137, 0.204, 20.363], [3.63, 3.338, 15.62], [8.544, 8.871, 24.566], [6.291, 3.6, 20.491], [6.143, 3.625, 22.553], [3.765, 8.904, 19.295], [3.759, 1.831, 19.13], [1.185, 7.174, 20.446], [7.395, 3.623, 24.139], [3.298, 8.876, 24.562], [6.102, 8.874, 24.507], [4.734, 8.875, 23.033], [7.586, 3.854, 18.762], [9.986, 8.874, 23.044], [3.297, 1.874, 24.562], [2.584, 0.049, 18.724], [3.614, 3.623, 22.745], [4.699, 7.726, 16.067], [2.287, 5.5, 20.348], [2.31, 8.906, 20.716], [3.618, 7.124, 22.753], [4.756, 7.096, 19.006], [4.734, 1.875, 23.032], [7.398, 0.122, 24.139], [0.853, 1.875, 24.521], [9.986, 1.874, 23.045], [2.148, 3.622, 24.143], [6.468, 0.109, 20.423], [7.745, 7.073, 18.902], [8.867, 7.126, 22.748], [6.098, 5.374, 24.51], [2.148, 7.123, 24.144], [6.144, 7.122, 22.551], [0.897, 7.126, 22.559], [4.976, 5.304, 20.845], [3.618, 0.126, 22.746], [3.463, 1.903, 16.978], [0.201, 0.594, 18.57], [2.152, 0.123, 24.144], [0.687, 6.553, 16.28], [6.291, 7.052, 20.426], [10.307, 1.86, 20.894], [2.33, 1.794, 20.641], [7.46, 1.922, 20.548], [0.85, 5.378, 24.511], [4.982, 8.834, 20.92], [8.54, 5.376, 24.562], [4.731, 5.373, 23.035], [3.734, 5.182, 18.901], [6.102, 1.876, 24.506], [7.894, 10.461, 18.876], [10.285, 5.443, 20.949], [9.028, 5.419, 19.331], [4.678, 5.47, 14.743], [8.87, 0.123, 22.753], [0.896, 0.122, 22.564], [6.145, 0.122, 22.553], [8.854, 8.751, 19.19], [9.982, 5.376, 23.038], [9.008, 1.886, 18.989], [10.101, 3.319, 14.633], [2.192, 7.576, 18.534], [7.302, 4.23, 17.095], [3.31, 5.008, 16.852], [9.021, 2.048, 15.224], [1.863, 8.865, 16.312], [2.752, 6.735, 15.419], [0.81, 2.93, 12.379], [7.172, 4.364, 13.736], [6.133, 5.622, 17.109], [10.314, 7.011, 18.935], [7.45, 8.79, 20.716], [5.05, 0.062, 18.987], [1.542, 0.562, 16.748], [5.696, 6.476, 15.645], [1.939, 2.137, 14.924], [9.841, 8.818, 17.299], [3.142, 5.324, 12.269], [7.13, 6.838, 14.683], [6.118, 3.351, 15.968], [8.452, 2.511, 16.756], [8.616, 5.118, 16.816], [0.751, 7.863, 17.284]]}, "structure_after_r2SCAN": {"cell_angstrom": [10.5, 10.5, 30.0], "elements": "O O O O Si O Si O O O O O Si O O Si Si Si O Si Si O O O Si O Si O O Si O O O Si O O O O O Si Si O O Si O O O O O Si Si O O O O O O Si Si O Si O O O Si Si O O Si O O Si O O Hf Hf O O O O O O O O O Hf Hf O Hf O Hf Hf Hf Hf O O Hf O Hf O O O O O O O O Hf Hf O Hf Hf Hf O O O Hf O O O O O O Hf O Hf O O O O O O Hf Hf O O O Hf O O O O Hf Hf Y O O V O V O Y O O O O O O Y V O O Y O O O O V", "tags": "101100001101111010111001000011101101111100010001011101000000111001010010112112121122211212111222212212111212222211222221211211111212212111122212111111111111111111111111", "positions_angstrom": [[4.315, 9.014, 9.224], [8.443, 6.073, 7.975], [4.82, 2.73, 13.83], [4.75, 9.331, 11.769], [9.724, 2.888, 8.456], [2.887, 0.908, 8.161], [4.263, 3.494, 7.129], [10.034, 6.24, 5.965], [0.979, 9.118, 10.144], [0.261, 0.477, 11.793], [4.219, 4.968, 6.462], [9.486, 6.522, 10.47], [3.36, 1.831, 9.413], [5.745, 6.818, 9.808], [10.245, 8.302, 12.286], [7.697, 0.242, 5.986], [1.08, 3.167, 13.901], [8.454, 5.959, 6.342], [7.512, 1.8, 14.117], [10.177, 6.673, 11.954], [6.197, 5.58, 10.771], [3.634, 6.554, 8.324], [2.22, 6.694, 6.159], [2.164, 4.417, 14.109], [1.938, 1.7, 7.074], [7.77, 4.581, 5.752], [6.352, 8.117, 6.246], [4.83, 7.526, 6.101], [9.184, 5.993, 13.059], [5.077, 9.991, 10.298], [7.484, 4.841, 10.051], [3.028, 2.708, 6.373], [8.916, 8.88, 9.194], [8.862, 5.473, 9.42], [8.655, 2.882, 7.269], [9.837, 2.054, 9.942], [3.488, 7.3, 13.334], [4.913, 4.723, 11.157], [2.067, 2.045, 10.375], [0.57, 1.899, 11.039], [7.491, 9.409, 8.629], [9.236, 10.458, 5.542], [0.541, 7.594, 8.06], [0.739, 9.438, 11.715], [6.641, 9.567, 5.514], [3.904, 3.24, 8.721], [10.012, 4.357, 9.091], [6.646, 9.931, 9.923], [6.643, 8.289, 7.828], [4.288, 7.417, 9.502], [6.361, 2.99, 14.211], [2.213, 9.347, 12.366], [7.672, 0.173, 7.62], [9.97, 0.672, 15.304], [0.144, 10.117, 7.827], [0.609, 8.67, 5.659], [5.844, 3.1, 6.958], [0.024, 8.908, 8.908], [0.727, 7.261, 6.46], [7.322, 1.73, 5.434], [7.61, 5.818, 13.345], [1.118, 6.018, 11.979], [3.366, 7.294, 10.864], [1.306, 0.767, 5.902], [0.179, 10.134, 6.197], [3.48, 8.374, 12.145], [0.671, 2.4, 7.875], [6.777, 6.352, 12.082], [3.73, 6.478, 6.726], [7.495, 7.1, 5.7], [4.513, 1.007, 10.197], [7.357, 3.101, 6.34], [7.478, 5.278, 20.564], [4.987, 3.499, 18.71], [7.332, 7.08, 23.972], [1.086, 3.549, 20.258], [10.188, 3.755, 18.829], [8.48, 1.83, 24.4], [2.467, 3.456, 18.792], [8.806, 3.582, 22.587], [4.923, 1.846, 20.716], [10.176, 8.913, 20.556], [3.23, 5.327, 24.398], [0.832, 3.578, 22.394], [0.793, 8.83, 24.353], [1.086, 0.148, 20.204], [3.635, 3.279, 15.487], [8.481, 8.828, 24.4], [6.25, 3.541, 20.336], [6.081, 3.582, 22.388], [3.714, 8.854, 19.124], [3.715, 1.779, 18.98], [1.129, 7.132, 20.281], [7.332, 3.58, 23.974], [3.236, 8.834, 24.397], [6.04, 8.832, 24.342], [4.672, 8.832, 22.867], [7.564, 3.795, 18.617], [9.924, 8.831, 22.878], [3.235, 1.831, 24.396], [2.538, -0.0, 18.563], [3.551, 3.58, 22.579], [4.717, 7.657, 15.966], [2.233, 5.464, 20.194], [2.264, 8.851, 20.547], [3.556, 7.081, 22.587], [4.704, 7.05, 18.843], [4.671, 1.832, 22.867], [7.335, 0.079, 23.974], [0.791, 1.832, 24.355], [9.923, 1.832, 22.879], [2.085, 3.579, 23.977], [6.411, 0.062, 20.261], [7.69, 7.028, 18.742], [8.804, 7.084, 22.582], [6.035, 5.331, 24.344], [2.085, 7.08, 23.978], [6.082, 7.079, 22.386], [0.834, 7.083, 22.393], [4.919, 5.25, 20.669], [3.555, 0.083, 22.58], [3.444, 1.856, 16.838], [0.146, 0.511, 18.404], [2.09, 0.08, 23.979], [0.632, 6.495, 16.108], [6.241, 7.01, 20.262], [10.257, 1.807, 20.722], [2.277, 1.738, 20.481], [7.412, 1.871, 20.395], [0.787, 5.335, 24.346], [4.931, 8.791, 20.746], [8.478, 5.333, 24.397], [4.669, 5.33, 22.869], [3.708, 5.118, 18.784], [6.039, 1.833, 24.341], [7.832, 10.415, 18.719], [10.23, 5.412, 20.783], [8.979, 5.375, 19.181], [4.672, 5.392, 14.635], [8.808, 0.08, 22.588], [0.834, 0.08, 22.398], [6.083, 0.08, 22.388], [8.792, 8.711, 19.03], [9.919, 5.334, 22.873], [8.971, 1.826, 18.841], [10.073, 3.274, 14.55], [2.126, 7.529, 18.35], [7.292, 4.141, 16.95], [3.291, 4.935, 16.723], [9.007, 1.968, 15.088], [1.82, 8.806, 16.162], [2.733, 6.678, 15.378], [0.774, 2.941, 12.306], [7.184, 4.267, 13.611], [6.089, 5.501, 17.011], [10.262, 6.962, 18.756], [7.402, 8.743, 20.557], [5.004, 0.006, 18.819], [1.521, 0.491, 16.595], [5.69, 6.386, 15.557], [1.931, 2.094, 14.791], [9.76, 8.74, 17.108], [3.131, 5.322, 12.213], [7.146, 6.729, 14.628], [6.099, 3.271, 15.823], [8.433, 2.432, 16.616], [8.587, 5.038, 16.633], [0.671, 7.804, 17.116]]}, "run_times": ["melt and quench of 2 cells with the learned potential PET-MAD, 64 runs (168 atoms): 2,280 to 5,525 s each on 4 vCPUs (AMD EPYC, Intel Xeon).", "r²SCAN relaxation, 128 runs (168 atoms): 89 to 735 s each on 16 vCPUs (AMD EPYC, Intel Xeon).", "HSE06 single point, 4 runs (168 atoms): 454 to 712 s each on 16 vCPUs (AMD EPYC)."]}